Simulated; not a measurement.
{"formula": "HfGeS4", "space_group": "Cmc2_1", "property": "one free layer's structure and bands, and the energy to peel it off the crystal", "method": {"name": "r²SCAN+rVV10, with HSE06 for the gap that is marked so", "program": "dft", "known_error": "In our tests its exfoliation energies lay within the wide scatter of measurements for three crystals and 35% under the one measurement for a fourth, the gaps of 11 monolayers were on average a fifth narrower than tunnelling spectra give on a substrate (which itself narrows them), and the ionisation energies of three dichalcogenides were within 0.15 eV of the usual values on a substrate, so that with the narrow gaps their affinities came out 0.4 to 0.6 eV too large, while wide-gap BN's ionisation energy was 1.5 eV too small. Those tests were all without HSE06."}, "notes": ["X lies along the layer's a, and Y along its b.", "The layer's other figures leave out spin–orbit coupling.", "The shortest contact between the crystal's layers is S–S.", "The layer was relaxed with about 14 Å of vacuum between its images, keeping its symmetry, and wasn't tested for distortions or unstable vibrations. Its cell is converged to about 0.3% by its stress, with any steps made between relaxations in fixed cells.", "The space group and the ground state are the bulk crystal's, as are the sizes of the errors in the later notes, though their warnings about the method hold for the layer too."], "caution": "Some of these results are doubtful; see the notes after them.", "structure": {"free_layer": {"layer_group_in_its_standard_setting": "pm2_1n", "cell": {"a": 3.56, "b": 10.032, "gamma": 90.0}, "columns": ["element", "x", "y", "height_Å"], "atoms": [["Hf", 0.5, 0.5067, -1.446], ["Hf", 0.0, 0.0067, 1.446], ["Ge", 0.0, 0.2116, -0.483], ["Ge", 0.5, 0.7116, 0.483], ["S", 0.0, 0.4956, -3.315], ["S", 0.0, 0.6762, -2.278], ["S", 0.5, 0.2426, -1.968], ["S", 0.5, 0.9306, -0.259], ["S", 0.0, 0.4306, 0.259], ["S", 0.0, 0.7426, 1.968], ["S", 0.5, 0.1762, 2.278], ["S", 0.5, 0.9956, 3.315]], "relaxed_in": "r²SCAN+rVV10"}, "bulk_crystal": {"cell": {"a": 3.568, "b": 14.445, "c": 10.061}, "sites": [["Hf", "4a", 0, 0.1504, 0], ["Ge", "4a", 0, 0.2812, 0.2068], ["S", "4a", 0, 0.1166, 0.7383], ["S", "4a", 0, 0.2305, 0.4258], ["S", "4a", 0, 0.4076, 0.668], ["S", "4a", 0, 0.4793, 0.4879]], "relaxed_in": "r²SCAN+rVV10", "starting_structure": "a calculated one from the Open Quantum Materials Database"}}, "values": {"exfoliation_energy_meV_per_Å2": 20.6, "exfoliation_energy_meV_per_atom": 62, "layer_band_gap_eV": 1.45, "layer_gap_is_direct": null, "layer_least_direct_gap_eV": 1.51, "layer_least_direct_gap_at": "Γ", "layer_band_gap_hse06_eV": 1.89, "layer_band_gap_with_spin_orbit_eV": 1.44, "layer_ionisation_energy_eV": 5.64, "layer_electron_affinity_eV": 4.19, "layer_magnetic_order": "none", "layer_thickness_between_outermost_nuclei_Å": 6.63, "layer_strain_when_freed_percent": {"least": -0.3, "greatest": -0.2}, "layer_spacing_in_the_crystal_Å": 7.22, "shortest_contact_between_layers_Å": 3.58}, "ground_state": {"method": "r²SCAN+rVV10", "program": "dft", "energy_above_hull_meV_per_atom": 84, "magnetic_order": "none"}, "notes_on_the_results": {"notes": ["The layer's gap comes out indirect, with its valence top at a point 0.1 of the way from Γ to X and its conduction bottom at Y, but by under 0.1 eV, too little for the method to settle.", "In HSE06, by the DFT code, at the same positions and without spin–orbit coupling, the layer's gap is 1.89 eV, direct or nearly so. The crystal's gap in HSE06 is 1.51 eV.", "In the DFT code's r²SCAN+rVV10, the layer's gap is 1.44 eV with spin–orbit coupling and 1.45 eV without.", "The remaining notes are on the crystal's structure and ground state.", "At its size, the gap in r²SCAN+rVV10 is typically 20 to 40% too narrow, by our tests, and can be under half the real one."]}, "run_times": {"this_property": ["r²SCAN+rVV10 single point, 9 runs (12 atoms): from 17 s to 31 s (both of those: 84 k-points) on 4 vCPUs (AMD EPYC), summing to 3.3 min.", "r²SCAN+rVV10 relaxation in a fixed cell, 4 runs (12 atoms, 21 k-points, cell with vacuum): from 13 s (5 steps) to 15 s (6 steps) on 16 vCPUs (AMD EPYC), summing to 54 s.", "r²SCAN+rVV10 single point with band energies, 4 runs (12 atoms, cell with vacuum): from 15 s (21 k-points, bands at 24 k-points) to 18 s (21 k-points, bands at 44 k-points) on 16 vCPUs (AMD EPYC), summing to 65 s.", "HSE06 single point with band energies (12 atoms, 18 k-points, bands at 2 k-points): 27 s on 32 vCPUs (AMD EPYC).", "HSE06 single point with band energies (12 atoms, 81 k-points, bands at 2 k-points): 37 s on 16 vCPUs (AMD EPYC).", "r²SCAN+rVV10+SOC single point with band energies (12 atoms, 10 k-points, bands at 17 k-points, cell with vacuum): 31 s on 16 vCPUs (AMD EPYC).", "Together these used 77 vCPU-minutes."]}}